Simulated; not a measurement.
{"material": "In₀.₁₈₇₅Al₀.₈₁₂₅N/Al₀.₅Ga₀.₅N on GaN(0001)", "family": "junctions of wurtzite nitrides and oxides", "design": {"substrate": "GaN", "face": "0001", "first": "In0.1875Al0.8125N", "second": "Al0.5Ga0.5N"}, "junction": "In₀.₁₈₇₅Al₀.₈₁₂₅N/Al₀.₅Ga₀.₅N on GaN(0001)", "substrate": "GaN", "face": "0001", "method": "VASP 6.6.1, with our DFT code for larger cells. Each layer is strained to the substrate's lattice and relaxed in r²SCAN+rVV10. Its band edges are HSE06's, plus the shift that spin–orbit coupling gives the valence edge in r²SCAN. A superlattice of the two, relaxed in r²SCAN, lines them up. An alloy's conduction edge is the centre of its lowest unfolded valley. For the first layer, our DFT code then relaxed the small cell and several random ones of 256 atoms in r²SCAN+rVV10, under the same strain, and calculated their levels in HSE06. The random cells' mean edges take the place of the small cell's. They are lined up with that cell by the mean potential at their atoms. The two programs' energies are matched at the small cell's highest filled and lowest empty levels, and our DFT code's unfolded weights are scaled to match VASP's in the small cell. The superlattice, the spin–orbit shift and the structures that are shown are the small cell's.", "check_against_measurements": {"summary": "Against ten measured wurtzite junctions, all with GaN or ZnO as one side, changes in the barrier for holes were worse than predicting none. That comes from ScAlN on GaN, which missed a second-hand value (Jin et al., 2020, as quoted by Lonergan et al., 2026) by 0.79 eV. Our DFT code gives the same barrier within 0.01, and the cause is unchecked. Scandium was left out of these rules after that was seen. The other nine missed by 0.07 on average, where their measured barriers average only 0.11 and none is over 0.25, so they miss the bar too. Of four barriers for electrons, two came out at about half the measured value, and one at over twice it. Larger barriers are unchecked, and the gaps weren't scored.", "properties": {"barrier for electrons": {"bar": "missed, with only four measured junctions against the six needed, which were 0.18 eV off on barriers that average 0.33", "least_change_taken_as_resolved": "0.35 eV"}, "barrier for holes": {"bar": "missed, with an error in a change of 0.25 eV, or 0.09 without one junction with scandium, where predicting no change has 0.17 and the bar is half of that", "least_change_taken_as_resolved": "0.35 eV"}}, "failed": {"barrier for holes, counting one junction with scandium, which was then left out of the family": "an error in a change of 0.25 eV, against a bar of 0.09 and 0.17 for predicting no change"}}, "limits": "The atoms are at rest and the interfaces abrupt. Each layer is taken as coherent and uniform, whether or not it could be grown so. This method's gaps are mostly too small, by up to about 0.3 eV in cubic III–V compounds, 0.5 in cubic II–VI ones and 0.9 in ZnO, so it can close a narrow gap that is really open. On this polar face the layers' polarisation gives them fields. The barriers are the steps at the interfaces, without those. In the first layer, the small cell lines indium up in a chain, which tends to lift and split its top valence levels. That is why the edges are from larger cells. The splitting and the structures that are shown, the superlattice's too, have the chain, and aren't the random alloy's. The random cells' standard errors are only from the scatter between them, and their edges aren't known to have converged with their size. In the first layer, the highest level of some random cells is a tail state with little of Γ's weight, and their band itself lies lower. The alloy of the second layer has only its small cell. An alloy's small cell can split its top valence bands without any strain, which lifts its valence edge. The small cell also mixes the valleys, so the conduction edge can lie 0.3 eV or more above the cell's lowest level, and is then uncertain by about 0.1. The line-up is the mean over two cuts of the alloy's cell, of which the first is shown. The check against measurements was made without the larger cells, so it doesn't test that step.", "definition": "A barrier is the step in energy that a carrier meets in passing from the first layer into the second, as the mean of the superlattice's two interfaces. For electrons it is the second layer's conduction edge less the first's, and for holes the first layer's valence edge less the second's.", "barriers_eV": {"HSE06": {"electrons": 0.283, "holes": -0.067}, "HSE06 with spin–orbit coupling": {"electrons": 0.283, "holes": -0.069}}, "alignment_as_calculated": "of type II, with electrons in the first layer and holes in the second, whose edges lie 3.84 eV apart, though its smaller barrier is near enough to zero for the method's error to change the type", "fields_along_0001_in_the_superlattices_layers_MV_per_cm": [-0.4, 0.5], "first_layer": {"material": "In0.1875Al0.8125N", "cell": "one special quasirandom structure of 32 atoms, and 12 random cells of 256 for its edges", "unstrained_a_by_Vegards_law_A": 3.184, "mean_strain_in_plane_percent": -0.06, "strain_along_growth_axis_percent": 0.4, "mean_tensile_stress_in_plane_GPa": 0.3, "mean_bond_lengths_A": {"Al–N": 1.908, "In–N": 2.101}, "band_gap_eV": {"HSE06": 3.904, "HSE06 with spin–orbit coupling": 3.908}, "standard_errors_of_the_random_cells_mean_eV": {"valence_edge": 0.02, "conduction_edge": 0.005, "gap": 0.024}, "small_cells_HSE06_valleys_above_its_own_conduction_edge_eV": {"Γ": [0.0], "U": [1.66, 1.71, 1.66], "K": [2.11], "M": [2.46, 2.54, 2.46]}, "small_cells_r2SCAN_splitting_of_top_two_valence_bands_by_strain_and_its_low_symmetry_eV": 0.318, "small_cells_own_highest_level_above_the_valence_edge_eV": 0.244, "structure_before_relaxing": {"cell_A": [[6.364, 0.0, 0.0], [-3.182, 5.511, 0.0], [0.0, 0.0, 10.224]], "symbols": ["In", "N", "Al", "N", "Al", "N", "Al", "N", "Al", "N", "Al", "N", "Al", "N", "Al", "N", "In", "N", "Al", "N", "Al", "N", "Al", "N", "Al", "N", "In", "N", "Al", "N", "Al", "N"], "positions_A": [[0.0, 1.837, 1.278], [0.0, 1.837, 3.195], [1.591, 0.919, 3.834], [1.591, 0.919, 0.639], [0.0, 1.837, 6.39], [0.0, 1.837, 8.307], [1.591, 0.919, 8.946], [1.591, 0.919, 5.751], [-1.591, 4.593, 1.278], [-1.591, 4.593, 3.195], [0.0, 3.674, 3.834], [0.0, 3.674, 0.639], [-1.591, 4.593, 6.39], [-1.591, 4.593, 8.307], [0.0, 3.674, 8.946], [0.0, 3.674, 5.751], [3.182, 1.837, 1.278], [3.182, 1.837, 3.195], [4.773, 0.919, 3.834], [4.773, 0.919, 0.639], [3.182, 1.837, 6.39], [3.182, 1.837, 8.307], [4.773, 0.919, 8.946], [4.773, 0.919, 5.751], [1.591, 4.593, 1.278], [1.591, 4.593, 3.195], [3.182, 3.674, 3.834], [3.182, 3.674, 0.639], [1.591, 4.593, 6.39], [1.591, 4.593, 8.307], [3.182, 3.674, 8.946], [3.182, 3.674, 5.751]]}, "structure_after_relaxing": {"cell_A": [[6.364, 0.0, 0.0], [-3.182, 5.511, 0.0], [0.0, 0.0, 10.261]], "symbols": ["In", "N", "Al", "N", "Al", "N", "Al", "N", "Al", "N", "Al", "N", "Al", "N", "Al", "N", "In", "N", "Al", "N", "Al", "N", "Al", "N", "Al", "N", "In", "N", "Al", "N", "Al", "N"], "positions_A": [[-0.0, 1.834, 1.306], [-0.0, 1.836, 3.461], [1.603, 0.891, 3.937], [1.574, 0.777, 0.466], [-0.0, 1.843, 6.389], [-0.0, 1.852, 8.305], [1.583, 0.904, 8.876], [1.594, 0.895, 5.847], [-1.572, 4.61, 1.198], [-1.461, 4.681, 3.131], [0.0, 3.717, 3.866], [0.0, 3.8, 0.558], [-1.576, 4.587, 6.458], [-1.58, 4.581, 8.331], [0.0, 3.685, 8.922], [-0.0, 3.694, 5.791], [3.182, 1.816, 1.251], [3.182, 1.692, 3.383], [4.761, 0.891, 3.937], [4.79, 0.777, 0.466], [3.182, 1.82, 6.452], [3.182, 1.837, 8.354], [4.781, 0.904, 8.876], [4.77, 0.895, 5.847], [1.572, 4.61, 1.198], [1.461, 4.681, 3.131], [3.182, 3.719, 3.877], [3.182, 3.816, 0.589], [1.576, 4.587, 6.458], [1.58, 4.581, 8.331], [3.182, 3.694, 8.915], [3.182, 3.674, 6.004]]}}, "second_layer": {"material": "Al0.5Ga0.5N", "cell": "one special quasirandom structure of 32 atoms", "unstrained_a_by_Vegards_law_A": 3.142, "mean_strain_in_plane_percent": 1.27, "strain_along_growth_axis_percent": -0.5, "mean_tensile_stress_in_plane_GPa": 6.0, "mean_bond_lengths_A": {"Al–N": 1.906, "Ga–N": 1.957}, "band_gap_eV": {"HSE06": 4.12, "HSE06 with spin–orbit coupling": 4.121}, "HSE06_valleys_above_conduction_edge_eV": {"Γ": [0.0], "U": [1.61, 1.62, 1.62], "K": [2.23], "M": [2.25, 2.27, 2.3]}, "r2SCAN_splitting_of_top_two_valence_bands_by_strain_and_the_cells_low_symmetry_eV": 0.084, "structure_before_relaxing": {"cell_A": [[6.364, 0.0, 0.0], [-3.182, 5.511, 0.0], [0.0, 0.0, 10.075]], "symbols": ["Al", "N", "Al", "N", "Ga", "N", "Ga", "N", "Al", "N", "Al", "N", "Ga", "N", "Ga", "N", "Al", "N", "Ga", "N", "Al", "N", "Ga", "N", "Ga", "N", "Al", "N", "Ga", "N", "Al", "N"], "positions_A": [[0.0, 1.837, 1.259], [0.0, 1.837, 3.149], [1.591, 0.919, 3.778], [1.591, 0.919, 0.63], [0.0, 1.837, 6.297], [0.0, 1.837, 8.186], [1.591, 0.919, 8.816], [1.591, 0.919, 5.667], [-1.591, 4.593, 1.259], [-1.591, 4.593, 3.149], [0.0, 3.674, 3.778], [0.0, 3.674, 0.63], [-1.591, 4.593, 6.297], [-1.591, 4.593, 8.186], [0.0, 3.674, 8.816], [0.0, 3.674, 5.667], [3.182, 1.837, 1.259], [3.182, 1.837, 3.149], [4.773, 0.919, 3.778], [4.773, 0.919, 0.63], [3.182, 1.837, 6.297], [3.182, 1.837, 8.186], [4.773, 0.919, 8.816], [4.773, 0.919, 5.667], [1.591, 4.593, 1.259], [1.591, 4.593, 3.149], [3.182, 3.674, 3.778], [3.182, 3.674, 0.63], [1.591, 4.593, 6.297], [1.591, 4.593, 8.186], [3.182, 3.674, 8.816], [3.182, 3.674, 5.667]]}, "structure_after_relaxing": {"cell_A": [[6.364, 0.0, 0.0], [-3.182, 5.511, 0.0], [0.0, 0.0, 10.101]], "symbols": ["Al", "N", "Al", "N", "Ga", "N", "Ga", "N", "Al", "N", "Al", "N", "Ga", "N", "Ga", "N", "Al", "N", "Ga", "N", "Al", "N", "Ga", "N", "Ga", "N", "Al", "N", "Ga", "N", "Al", "N"], "positions_A": [[0.003, 1.836, 1.266], [0.034, 1.854, 3.161], [1.595, 0.919, 3.743], [1.593, 0.917, 0.713], [0.009, 1.838, 6.275], [0.005, 1.837, 8.224], [1.597, 0.92, 8.846], [1.63, 0.937, 5.647], [-1.597, 4.591, 1.264], [-1.597, 4.592, 3.171], [-0.006, 3.673, 3.743], [-0.037, 3.654, 0.701], [-1.593, 4.594, 6.276], [-1.627, 4.577, 8.237], [-0.005, 3.676, 8.846], [-0.002, 3.676, 5.636], [3.18, 1.844, 1.257], [3.146, 1.862, 3.148], [4.768, 0.926, 3.761], [4.771, 0.96, 0.695], [3.174, 1.842, 6.285], [3.175, 1.879, 8.19], [4.765, 0.925, 8.831], [4.736, 0.938, 5.715], [1.6, 4.587, 1.256], [1.596, 4.553, 3.208], [3.188, 3.669, 3.759], [3.223, 3.651, 0.635], [1.595, 4.584, 6.285], [1.625, 4.571, 8.251], [3.185, 3.668, 8.833], [3.185, 3.631, 5.653]]}}, "superlattice_before_relaxing": {"cell_A": [[6.364, 0.0, 0.0], [-3.182, 5.511, 0.0], [0.0, 0.0, 30.542]], "symbols": ["In", "N", "Al", "N", "Al", "N", "Al", "N", "Al", "N", "Al", "N", "Al", "N", "Al", "N", "In", "N", "Al", "N", "Al", "N", "Al", "N", "Al", "N", "In", "N", "Al", "N", "Al", "N", "In", "N", "Al", "N", "Al", "N", "Al", "N", "In", "N", "Al", "N", "Al", "N", "In", "N", "Al", "N", "Al", "N", "Ga", "N", "Ga", "N", "Al", "N", "Al", "N", "Ga", "N", "Ga", "N", "Al", "N", "Ga", "N", "Al", "N", "Ga", "N", "Ga", "N", "Al", "N", "Ga", "N", "Al", "N", "Al", "N", "Al", "N", "Al", "N", "Al", "N", "Al", "N", "Ga", "N", "Ga", "N", "Al", "N"], "positions_A": [[-0.0, 1.834, 1.306], [-0.0, 1.836, 3.461], [1.603, 0.891, 3.937], [1.574, 0.777, 0.466], [0.0, 1.843, 6.389], [-0.0, 1.852, 8.305], [1.583, 0.904, 8.876], [1.594, 0.895, 5.847], [-1.572, 4.61, 1.198], [-1.461, 4.681, 3.131], [-0.0, 3.717, 3.866], [0.0, 3.8, 0.558], [-1.576, 4.587, 6.458], [-1.58, 4.581, 8.331], [0.0, 3.685, 8.922], [0.0, 3.694, 5.791], [3.182, 1.816, 1.251], [3.182, 1.692, 3.383], [4.761, 0.891, 3.937], [4.79, 0.777, 0.466], [3.182, 1.82, 6.452], [3.182, 1.837, 8.354], [4.781, 0.904, 8.876], [4.77, 0.895, 5.847], [1.572, 4.61, 1.198], [1.461, 4.681, 3.131], [3.182, 3.719, 3.877], [3.182, 3.816, 0.589], [1.576, 4.587, 6.458], [1.58, 4.581, 8.331], [3.182, 3.694, 8.915], [3.182, 3.674, 6.004], [-0.0, 1.834, 11.567], [-0.0, 1.836, 13.722], [1.603, 0.891, 14.198], [1.574, 0.777, 10.727], [-1.572, 4.61, 11.459], [-1.461, 4.681, 13.392], [-0.0, 3.717, 14.127], [0.0, 3.8, 10.818], [3.182, 1.816, 11.512], [3.182, 1.692, 13.644], [4.761, 0.891, 14.198], [4.79, 0.777, 10.727], [1.572, 4.61, 11.459], [1.461, 4.681, 13.392], [3.182, 3.719, 14.138], [3.182, 3.816, 10.85], [0.003, 1.836, 16.657], [0.034, 1.854, 18.552], [1.595, 0.919, 19.135], [1.593, 0.917, 16.104], [0.009, 1.838, 21.666], [0.005, 1.837, 23.615], [1.597, 0.92, 24.237], [1.63, 0.937, 21.038], [-1.597, 4.591, 16.655], [-1.597, 4.592, 18.562], [-0.006, 3.673, 19.134], [-0.037, 3.654, 16.092], [-1.593, 4.594, 21.668], [-1.627, 4.577, 23.628], [-0.005, 3.676, 24.237], [-0.002, 3.676, 21.027], [3.18, 1.844, 16.648], [3.146, 1.862, 18.54], [4.768, 0.926, 19.153], [4.771, 0.96, 16.086], [3.174, 1.842, 21.676], [3.175, 1.879, 23.581], [4.765, 0.925, 24.222], [4.736, 0.938, 21.106], [1.6, 4.587, 16.647], [1.596, 4.553, 18.599], [3.188, 3.669, 19.15], [3.223, 3.651, 16.026], [1.595, 4.584, 21.676], [1.625, 4.571, 23.643], [3.185, 3.668, 24.224], [3.185, 3.631, 21.044], [0.003, 1.836, 26.758], [0.034, 1.854, 28.653], [1.595, 0.919, 29.235], [1.593, 0.917, 26.205], [-1.597, 4.591, 26.756], [-1.597, 4.592, 28.663], [-0.006, 3.673, 29.235], [-0.037, 3.654, 26.193], [3.18, 1.844, 26.749], [3.146, 1.862, 28.64], [4.768, 0.926, 29.253], [4.771, 0.96, 26.187], [1.6, 4.587, 26.748], [1.596, 4.553, 28.7], [3.188, 3.669, 29.251], [3.223, 3.651, 26.127]]}, "superlattice_after_relaxing": {"cell_A": [[6.364, 0.0, 0.0], [-3.182, 5.511, 0.0], [0.0, 0.0, 30.542]], "symbols": ["In", "N", "Al", "N", "Al", "N", "Al", "N", "Al", "N", "Al", "N", "Al", "N", "Al", "N", "In", "N", "Al", "N", "Al", "N", "Al", "N", "Al", "N", "In", "N", "Al", "N", "Al", "N", "In", "N", "Al", "N", "Al", "N", "Al", "N", "In", "N", "Al", "N", "Al", "N", "In", "N", "Al", "N", "Al", "N", "Ga", "N", "Ga", "N", "Al", "N", "Al", "N", "Ga", "N", "Ga", "N", "Al", "N", "Ga", "N", "Al", "N", "Ga", "N", "Ga", "N", "Al", "N", "Ga", "N", "Al", "N", "Al", "N", "Al", "N", "Al", "N", "Al", "N", "Al", "N", "Ga", "N", "Ga", "N", "Al", "N"], "positions_A": [[0.014, 1.846, 1.327], [0.001, 1.838, 3.484], [1.601, 0.894, 3.959], [1.579, 0.775, 0.483], [-0.003, 1.844, 6.397], [-0.003, 1.853, 8.307], [1.581, 0.904, 8.868], [1.59, 0.896, 5.863], [-1.569, 4.616, 1.226], [-1.459, 4.685, 3.155], [-0.002, 3.717, 3.889], [-0.002, 3.81, 0.577], [-1.579, 4.587, 6.466], [-1.582, 4.582, 8.333], [-0.002, 3.687, 8.916], [-0.003, 3.695, 5.807], [3.17, 1.823, 1.288], [3.179, 1.696, 3.415], [4.76, 0.893, 3.951], [4.787, 0.784, 0.556], [3.18, 1.821, 6.457], [3.18, 1.839, 8.354], [4.777, 0.904, 8.87], [4.769, 0.896, 5.858], [1.569, 4.607, 1.236], [1.458, 4.678, 3.161], [3.184, 3.724, 3.895], [3.184, 3.823, 0.631], [1.574, 4.588, 6.464], [1.577, 4.583, 8.332], [3.179, 3.696, 8.908], [3.18, 3.676, 6.017], [-0.002, 1.835, 11.543], [0.0, 1.835, 13.693], [1.6, 0.889, 14.166], [1.571, 0.776, 10.713], [-1.575, 4.611, 11.439], [-1.463, 4.681, 13.365], [-0.007, 3.714, 14.098], [-0.002, 3.802, 10.807], [3.177, 1.818, 11.49], [3.178, 1.694, 13.618], [4.76, 0.895, 14.162], [4.786, 0.776, 10.718], [1.569, 4.61, 11.445], [1.458, 4.679, 13.378], [3.183, 3.721, 14.113], [3.178, 3.819, 10.838], [0.002, 1.835, 16.617], [0.038, 1.856, 18.529], [1.594, 0.916, 19.147], [1.591, 0.889, 16.072], [0.012, 1.831, 21.678], [0.007, 1.833, 23.618], [1.603, 0.92, 24.231], [1.628, 0.935, 21.042], [-1.576, 4.593, 16.707], [-1.576, 4.591, 18.595], [-0.003, 3.662, 19.163], [-0.042, 3.671, 16.017], [-1.595, 4.59, 21.663], [-1.626, 4.577, 23.619], [-0.003, 3.676, 24.219], [0.0, 3.665, 21.044], [3.179, 1.808, 16.668], [3.149, 1.836, 18.554], [4.776, 0.924, 19.164], [4.771, 0.933, 16.06], [3.177, 1.839, 21.671], [3.178, 1.877, 23.571], [4.765, 0.925, 24.219], [4.742, 0.936, 21.11], [1.571, 4.588, 16.701], [1.584, 4.55, 18.634], [3.192, 3.657, 19.138], [3.221, 3.653, 16.236], [1.601, 4.579, 21.673], [1.629, 4.572, 23.634], [3.188, 3.665, 24.209], [3.188, 3.624, 21.035], [0.005, 1.847, 26.738], [0.037, 1.877, 28.628], [1.588, 0.907, 29.174], [1.598, 0.921, 26.198], [-1.596, 4.585, 26.726], [-1.596, 4.584, 28.617], [-0.005, 3.696, 29.219], [-0.035, 3.657, 26.164], [3.182, 1.855, 26.744], [3.149, 1.884, 28.643], [4.78, 0.916, 29.192], [4.772, 0.964, 26.181], [1.603, 4.581, 26.718], [1.599, 4.546, 28.657], [3.19, 3.704, 29.251], [3.225, 3.65, 26.101]]}, "run_times": ["r²SCAN+rVV10 relaxation of the 32-atom cell in our DFT code (32 atoms): 11 s on 16 vCPUs (AMD EPYC).", "HSE06 levels of the 32-atom cell in our DFT code (32 atoms): 21 s on 16 vCPUs (AMD EPYC).", "r²SCAN+rVV10 relaxation of a random cell of 256 atoms in our DFT code, 12 runs (256 atoms): 112 to 418 s each on 32 vCPUs (AMD EPYC, Intel Xeon).", "HSE06 levels of a random cell of 256 atoms in our DFT code, 12 runs (256 atoms): 11 to 21 s each on one H200."]}